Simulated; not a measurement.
{"conductor": "CoSi2 (fluorite)", "grain_boundary": "asymmetric 61.9° boundary (1 -5 5)/(-7 -1 1) (Σ17)", "guest": "O", "series": ["One O atom in each repeat of the asymmetric 61.9° boundary (1 -5 5)/(-7 -1 1) (Σ17) of CoSi2 (fluorite)"], "method_of_the_energies": "Plane-wave PAW DFT in our DFT code, at 0 K, without vibrations or spin–orbit coupling. The periodic cell has 236 atoms, and two boundaries about 15 Å apart, which an inversion makes alike. r²SCAN relaxed its atoms (to 0.015 eV/Å, on a coarser mesh, and without the program's test for saddles) and its third vector. The energies are single points on a mesh of 20 k-points in the whole zone, in a single layer along the normal, with a Gaussian smearing of 0.15 eV extrapolated to none, and with the search for lower electronic states on. Those in PBEsol and RPBE are on r²SCAN's structures, scaled evenly to each method's own bulk volume. The plane waves fade out smoothly around 540 eV in r²SCAN, 510 eV in PBEsol and 510 eV in RPBE. The segregation energy is the cost of moving the guest to the boundary from the perfect crystal, so a negative one favours the boundary. In the perfect crystal the guest is taken as an added atom, and has the lowest of 3 forms that r²SCAN relaxed, in holes that a learned potential proposed, or from starts based on forms that our separate searches had found in other cells. That cell is fixed, and has 144 sites and 80 k-points. Any of the host's formula units that are gained or lost count at the bulk's energy. The clean boundary has the same cutoffs and k-points.", "method_of_the_resistance": "Landauer transmission at zero bias between two semi-infinite perfect crystals, from plane-wave PAW DFT in our DFT code, in r²SCAN, PBEsol and LAK (the meta-GGA of Lebeda, Aschebrock and Kümmel), all on one structure. The junction's potential comes from a slab of 358 atoms, with about 15 Å or more of each crystal, k-points that span 38 Å or more, a Gaussian smearing of 0.1 eV and no search for lower electronic states. Each crystal's potential comes from a bulk run of its own. The plane waves fade out smoothly around 540 eV in r²SCAN, 510 eV in PBEsol and 570 eV in LAK. The conductance per area, G, is averaged over the electrons' energies at 300 K, with the atoms at rest, and is summed over 58 inequivalent k-points in r²SCAN, on a fixed mesh of 14×8. With G₁ and G₂ the perfect crystals' ballistic conductances, the specific resistance is 1/G − (1/G₁ + 1/G₂)/2, a formula that takes the arriving electrons' directions to be randomised. 1 fΩ m² is 10⁻¹⁵ Ω m². The junction is one boundary of the periodic cell, cut midway to the next on each side, and not relaxed again. The program's second, refined self-consistent run was left out.", "structure_found_by": "The clean boundary is the lowest that r²SCAN relaxed after a search on learned potentials. The learned potential PET-MAD relaxed one O atom in each of 222 of the boundary's holes, which gave 77 unlike sites that lie within 4 Å of its plane and beside a disturbed atom. This series takes that potential's three lowest, and others spread evenly over its ranks. This one was number 41 from the lowest, and r²SCAN relaxed it, with no annealing. The guests repeat with the cell.", "tests": "For three lone O and C atoms at such boundaries in Ru and Cu, finer meshes at the boundary changed the segregation energy by at most 0.025 eV (2.5%). A finer sum over k-points, with 15 Å of each crystal in place of 11, changed the added resistance by at most 3% of itself. Thicker grains weren't tested with a guest. Without one, grains about 1.7 times as thick changed the resistance by 7% in MoSi2, by 4% in Cu and by under 2% in seven other conductors. On 15 ordered grain boundaries in 11 conductors, 25 Å of each crystal in the slab changed the resistance by at most 0.5%. As a second code, SIESTA with TBtrans repeated 21 of our smaller general boundaries and faults in PBEsol, on the same structures and by the same formula. Of those, 9 had guests, and all were drawn at random. Our DFT code's whole resistance differed from SIESTA's by a median 0.9%, and by at most 19%.", "lab_check": "We found no usable measurement of what a known amount of an impurity adds to a boundary's resistance. On elemental metals' clean boundaries this method missed its lab check, as in earlier studies, since real polycrystals resisted up to several times as much. These energies haven't been compared with measurements.", "geometry": {"chosen": "At random, from the boundaries with unlike planes on the two sides that fit a small periodic cell, are turned by over 15° and lie over 10° from a symmetric one, leaving out those near Σ3 to Σ11. It stands for a general boundary, but isn't a draw from a real film's.", "lower grain": {"plane": "(1 -5 5)", "along_x": "[0 -1 -1]"}, "upper grain": {"plane": "(-7 -1 1)", "along_x": "[0 -1 -1]"}, "disorientation_deg": 61.9, "that_smallest_equivalent_rotation's_axis_from_the_boundary's_normal_deg": 37, "sigma": 17, "largest_strain_of_either_grain_in_the_plane_percent": 0.0, "r²SCAN_lattice_constants_A": [5.316, 5.316, 5.316]}, "doubts": ["Some of these results are doubtful; see the notes after them."], "guests_per_nm2": 0.99, "segregation_energy_eV": {"r²SCAN": 0.22, "PBEsol": 0.25, "RPBE": 0.24}, "resistance": {"r²SCAN": {"specific_resistance_fOhm_m2": 3.33, "conductance_per_fOhm_m2": 0.2181, "perfect_crystal's_ballistic_conductance_per_fOhm_m2": {"lower grain": 0.8, "upper grain": 0.792}, "percent_of_channels_reflected": {"lower grain": 72.8, "upper grain": 72.5}, "percent_that_must_reflect_for_want_of_a_channel_at_the_same_wavevector_of_this_cell": {"lower grain": 6.0, "upper grain": 5.0}, "change_in_the_resistance_on_every_other_k_point_percent": 0.5}, "PBEsol": {"specific_resistance_fOhm_m2": 3.2, "conductance_per_fOhm_m2": 0.2249, "perfect_crystal's_ballistic_conductance_per_fOhm_m2": {"lower grain": 0.806, "upper grain": 0.801}, "percent_of_channels_reflected": {"lower grain": 72.1, "upper grain": 71.9}, "percent_that_must_reflect_for_want_of_a_channel_at_the_same_wavevector_of_this_cell": {"lower grain": 6.0, "upper grain": 5.0}, "change_in_the_resistance_on_every_other_k_point_percent": 0.2}, "LAK": {"specific_resistance_fOhm_m2": 3.46, "conductance_per_fOhm_m2": 0.2114, "perfect_crystal's_ballistic_conductance_per_fOhm_m2": {"lower grain": 0.796, "upper grain": 0.784}, "percent_of_channels_reflected": {"lower grain": 73.4, "upper grain": 73.0}, "percent_that_must_reflect_for_want_of_a_channel_at_the_same_wavevector_of_this_cell": {"lower grain": 6.0, "upper grain": 5.0}, "change_in_the_resistance_on_every_other_k_point_percent": 0.7}}, "its_range_across_methods_as_percent_of_their_mean": 7.9, "resistivity_that_one_such_boundary_across_a_line_every_10_nm_would_add_uOhm_cm": {"r²SCAN": 33.3, "PBEsol": 32.0, "LAK": 34.6}, "the_clean_boundary": {"r²SCAN_energy_J_m2": 1.13, "specific_resistance_fOhm_m2": {"r²SCAN": 2.97, "PBEsol": 2.86, "LAK": 3.09}}, "added_resistance": {"fOhm_m2": {"r²SCAN": 0.36, "PBEsol": 0.34, "LAK": 0.38}, "as_percent_of_the_clean": {"r²SCAN": 12.2, "PBEsol": 12.0, "LAK": 12.1}, "agreement": "Every method has the resistance rise.", "fOhm_m2_on_every_other_k_point": {"r²SCAN": 0.33, "PBEsol": 0.3, "LAK": 0.36}}, "the_boundary": {"about": "In r²SCAN, against the perfect crystal with as many atoms. An atom is disturbed if its dozen or so nearest neighbours lie, as a root mean square, over 0.23 Å from their places on either side, where one of the wrong element counts as missing. Those counts, the distances and the holes are of the host's atoms alone. A guest's neighbours reach to 1.25 times its shortest bond to another element, allowing for the atoms' sizes.", "guests": [{"height_over_the_boundary's_plane_A": 2.7, "neighbours_A": [["Si", 1.67], ["Si", 1.69], ["Co", 2.0], ["Co", 2.01]], "Voronoi_volume_A3": 10.9}], "the_guest_in_the_bulk": {"sort": "an added atom, 1.0 Å from a site of Co, which leaves 1 Co over 1 Å from any site", "neighbours_A": [["Si", 1.73], ["Si", 1.73]], "Voronoi_volume_A3": 12.9}, "farthest_that_a_host_atom_moved_A": 0.55, "with_the_guests": {"repeat's_area_A2": 100.9, "excess_volume_A3_per_A2": 0.22, "disturbed_atoms_per_nm2": 66.4, "thickness_of_their_layer_A": 9.2, "change_in_pairs_within_2.48_A_per_nm2": {"Si–Si": 7.9, "Si–Co": -15.9, "Co–Co": 0.0}, "shortest_distances_A": {"Si–Si": {"here": 2.28, "in_the_bulk": 2.66}, "Si–Co": {"here": 2.15, "in_the_bulk": 2.3}, "Co–Co": {"here": 2.55, "in_the_bulk": 3.76}}, "roomiest_hole's_distance_to_its_atoms_A": {"here": 2.32, "in_the_bulk": 2.3}}, "clean": {"repeat's_area_A2": 100.9, "excess_volume_A3_per_A2": 0.18, "disturbed_atoms_per_nm2": 66.4, "thickness_of_their_layer_A": 9.1, "change_in_pairs_within_2.48_A_per_nm2": {"Si–Si": 5.9, "Si–Co": -12.9, "Co–Co": 0.0}, "shortest_distances_A": {"Si–Si": {"here": 2.29, "in_the_bulk": 2.66}, "Si–Co": {"here": 2.17, "in_the_bulk": 2.3}, "Co–Co": {"here": 2.54, "in_the_bulk": 3.76}}, "roomiest_hole's_distance_to_its_atoms_A": {"here": 2.3, "in_the_bulk": 2.3}}}, "structure": {"repeat_in_the_plane_A": [[7.5173, 0.0, 0.0], [1.8793, 13.4211, 0.0]], "lower_crystal": {"fills_the_heights_below_A": 0.0, "vectors_A": [[-3.7586, 0.0, 0.0], [-1.8793, -13.4211, 0.0], [0.0, 5.2632, 0.7443]], "atoms_A": [["Co", 7.517, 10.79, -0.372], ["Si", 5.638, 12.105, -0.186], ["Si", 1.879, 14.737, 0.186]]}, "atoms_between_A": [["Si", 3.762, 1.313, 0.227], ["Si", 7.521, 1.314, 0.228], ["Co", 5.642, 2.672, 0.422], ["Co", 1.884, 2.67, 0.438], ["Si", 7.522, 4.003, 0.723], ["Si", 3.762, 4.003, 0.726], ["Si", 7.52, 6.585, 0.975], ["Si", 3.761, 6.585, 0.98], ["Co", 5.639, 7.91, 0.999], ["Co", 1.88, 7.911, 1.009], ["Si", 7.516, 9.222, 1.233], ["Si", 3.757, 9.218, 1.245], ["Si", 7.517, 11.764, 1.65], ["Si", 3.758, 11.752, 1.667], ["Co", 1.883, 13.064, 1.875], ["Co", 5.631, 13.064, 1.88], ["Si", 5.637, 0.993, 2.007], ["Si", 1.878, 0.999, 2.025], ["Si", 5.646, 3.737, 2.455], ["Si", 1.888, 3.737, 2.467], ["Si", 5.646, 6.508, 2.824], ["Si", 1.886, 6.505, 2.828], ["Co", 7.528, 5.163, 2.86], ["Co", 3.766, 5.164, 2.864], ["Si", 5.641, 9.046, 2.886], ["Si", 1.873, 9.046, 2.898], ["Co", 7.509, 10.19, 3.456], ["Co", 3.757, 10.147, 3.511], ["Si", 1.886, 11.569, 3.577], ["Si", 5.613, 11.57, 3.581], ["Si", 7.528, 0.699, 3.904], ["Si", 3.761, 0.699, 3.909], ["Co", 5.643, 2.01, 4.042], ["Co", 1.887, 2.013, 4.076], ["Si", 7.525, 3.28, 4.169], ["Si", 3.767, 3.283, 4.171], ["Si", 7.536, 6.71, 4.55], ["Si", 3.765, 6.71, 4.554], ["Co", 5.64, 7.992, 4.804], ["Co", 1.895, 8.0, 4.824], ["Si", 7.496, 11.401, 5.347], ["Si", 3.751, 11.374, 5.409], ["Co", 7.533, 4.86, 5.743], ["Co", 3.782, 4.861, 5.749], ["Si", 5.644, 0.576, 5.758], ["Si", 5.656, 3.556, 5.775], ["Co", 1.889, 12.609, 5.802], ["Si", 1.886, 0.595, 5.812], ["Si", 1.899, 3.55, 5.816], ["Co", 5.636, 12.614, 5.828], ["Si", 7.514, 8.95, 5.995], ["Si", 3.762, 8.967, 6.05], ["Si", 5.657, 6.118, 6.178], ["Si", 1.894, 6.114, 6.221], ["Si", 1.711, 10.578, 6.862], ["Si", 5.611, 10.583, 6.929], ["Co", 5.659, 8.395, 7.321], ["Co", 1.886, 8.392, 7.392], ["Si", 7.489, 0.684, 7.581], ["Si", 3.818, 0.681, 7.596], ["Si", 5.675, 2.429, 7.761], ["Si", 1.922, 2.457, 7.869], ["Si", 7.585, 4.514, 7.978], ["Si", 3.77, 4.505, 7.981], ["Co", 1.775, 12.138, 8.437], ["Co", 5.829, 12.102, 8.462], ["Si", 5.67, 6.379, 8.56], ["Si", 1.914, 6.274, 8.615], ["Si", 3.825, 8.07, 8.813], ["Si", 7.488, 8.077, 8.82], ["Co", 7.533, 2.419, 9.059], ["Co", 3.833, 2.412, 9.065], ["Si", 1.829, 9.656, 9.266], ["Si", 5.76, 9.897, 9.308], ["O", 3.036, 10.842, 9.324], ["Si", 3.922, 12.256, 9.452], ["Co", 5.683, 4.172, 9.48], ["Co", 3.832, 5.962, 9.8], ["Co", 7.518, 5.972, 9.806], ["Si", 7.569, 11.773, 9.807], ["Si", 0.036, 0.282, 10.137], ["Si", 3.922, 0.285, 10.158], ["Si", 1.934, 2.082, 10.451], ["Si", 5.71, 1.999, 10.503], ["Co", 3.863, 9.548, 10.599], ["Co", 7.622, 9.604, 10.6], ["Si", 7.649, 3.902, 10.853], ["Si", 3.743, 3.899, 10.857], ["Si", 1.93, 5.738, 11.181], ["Si", 5.689, 5.812, 11.245], ["Co", 3.843, 13.385, 11.338], ["Co", 7.61, 13.362, 11.464], ["Si", 3.834, 7.536, 11.567], ["Si", 7.586, 7.536, 11.573], ["Si", 5.707, 9.404, 11.928], ["Si", 1.964, 9.381, 11.952], ["Co", 5.7, 3.658, 12.048], ["Co", 1.938, 3.621, 12.135], ["Si", 3.863, 11.25, 12.28], ["Si", 7.608, 11.213, 12.31], ["Si", 5.693, 13.095, 12.705], ["Si", 1.991, 13.091, 12.706], ["Co", 1.952, 7.281, 12.862], ["Co", 5.708, 7.325, 12.895], ["Si", 1.962, 1.519, 13.071], ["Si", 5.723, 1.556, 13.083], ["Si", 3.838, 3.364, 13.421], ["Si", 7.569, 3.363, 13.425], ["Co", 1.978, 10.98, 13.604], ["Co", 5.722, 10.986, 13.604], ["Si", 5.714, 5.2, 13.799], ["Si", 1.957, 5.19, 13.812], ["Si", 7.595, 7.039, 14.185], ["Si", 3.826, 7.041, 14.188], ["Co", 3.85, 1.269, 14.369], ["Co", 7.594, 1.268, 14.371], ["Si", 1.953, 8.869, 14.552], ["Si", 5.712, 8.894, 14.569]], "upper_crystal": {"fills_the_heights_above_A": 14.739, "vectors_A": [[-3.7586, 0.0, 0.0], [1.8794, -13.4211, 0.0], [0.0, 3.6842, 0.7443]], "atoms_A": [["Co", 5.719, 9.934, 18.832], ["Si", 3.839, 10.197, 17.53], ["Si", 0.081, 10.723, 14.925]]}}, "notes_on_the_results": {"doubts": ["Atoms in the middle between the two boundaries lie up to 0.2 Å from the crystal's sites, so the junction is strained where it meets the perfect crystals, and a longer cell may give other values.", "In r²SCAN, PBEsol and LAK: a crystal's potential in the slab strays from its bulk's by over 0.15 eV somewhere, so the slab may be too short."]}, "run_times": ["relaxations of the guest in the boundary's holes, on the learned potential PET-MAD (236 atoms): 1,407 s on 32 vCPUs (Intel Xeon).", "r²SCAN relaxation of the boundary with its guest, in our DFT code (236 atoms): 534 s on 16 vCPUs (Intel Xeon 6975P-C).", "r²SCAN single points of the grains' perfect crystals, in our DFT code (3 atoms): 8 s on one H200.", "r²SCAN relaxation of the clean boundary, in our DFT code (234 atoms): 9 s on one H200.", "relaxations of the guest in the perfect crystal's holes, on the learned potential PET-MAD (145 atoms): 245 s on 32 vCPUs (AMD EPYC).", "r²SCAN relaxation of the guest in the perfect crystal, in our DFT code, 2 runs (145 atoms): 10 to 15 s each on one H200.", "r²SCAN relaxation of the guest in the perfect crystal, in our DFT code (145 atoms): 12 s on one H100.", "r²SCAN single point of the perfect supercell, in our DFT code, 2 runs (144 atoms): 8 to 59 s each on one H200.", "r²SCAN single point of the guest in the perfect crystal, in our DFT code (145 atoms): 60 s on one H200.", "r²SCAN single point of the guest in the perfect crystal, in our DFT code, 2 runs (145 atoms): 66 to 74 s each on one H100.", "PBEsol relaxation of the bulk, in our DFT code (3 atoms): 7 s on 16 vCPUs (AMD EPYC).", "PBEsol single point of the guest in the perfect crystal, in our DFT code (145 atoms): 47 s on one H100.", "PBEsol single point of the perfect supercell, in our DFT code (144 atoms): 26 s on one H200.", "RPBE relaxation of the bulk, in our DFT code (3 atoms): 10 s on 16 vCPUs (AMD EPYC).", "RPBE single point of the guest in the perfect crystal, in our DFT code (145 atoms): 46 s on one H100.", "RPBE single point of the perfect supercell, in our DFT code (144 atoms): 36 s on one H200.", "r²SCAN single point of the bicrystal with its guests, in our DFT code (236 atoms): 1,118 s on 32 vCPUs (Intel Xeon).", "r²SCAN single points of the grains' perfect crystals, in our DFT code (3 atoms): 17 s on one H100.", "PBEsol single point of the bicrystal with its guests, in our DFT code (236 atoms): 305 s on 32 vCPUs (Intel Xeon).", "PBEsol single points of the grains' perfect crystals, in our DFT code (3 atoms): 12 s on one H100.", "RPBE single point of the bicrystal with its guests, in our DFT code (236 atoms): 729 s on 32 vCPUs (AMD EPYC 9755).", "RPBE single points of the grains' perfect crystals, in our DFT code (3 atoms): 12 s on one H100.", "r²SCAN single point of the bicrystal, in our DFT code (234 atoms): 55 s on one H100.", "PBEsol single point of the bicrystal, in our DFT code (234 atoms): 28 s on one H100.", "RPBE single point of the bicrystal, in our DFT code (234 atoms): 45 s on one H100.", "r²SCAN transmission in our DFT code, 2 runs (357 to 358 atoms): 184 to 189 s each on one H100.", "PBEsol transmission in our DFT code, 2 runs (357 to 358 atoms): 174 to 187 s each on one H100.", "LAK transmission in our DFT code, 2 runs (357 to 358 atoms): 195 to 200 s each on one H100.", "r²SCAN relaxation of the boundary with its guests taken out again, in our DFT code (234 atoms): 424 s on 16 vCPUs (Intel Xeon 6975P-C)."]}